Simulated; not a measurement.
{"formula": "ZnMn3O(PO4)3", "space_group": "P2_1/m", "property": "effective masses", "method": {"name": "r²SCAN+U without spin–orbit coupling or phonons, as the bare bands' conductivity masses, averaged over each edge's carriers at 300 K", "program": "The DFT code and BoltzTraP2 26.3.1", "known_error": "We have no test on magnets, whose masses depend strongly on the functional and the U."}, "notes": ["A carrier's mass is the harmonic mean over directions.", "The distance to the next band is the least at one k-point, among the states within 0.1 eV of the edge.", "A density-of-states mass is that of one band with both spins which would hold as many carriers.", "The moments are held in their order, which a real crystal may have lost at 300 K. Another order, even of nearly the same energy, can halve or double a heavy mass.", "Values are capped at 50 mₑ. A heavier mass is only rough, and the interpolation's noise can make it far too light.", "These masses can depend strongly on the U, and with the same U two codes differed by a quarter in one of our tests. Real carriers in such a crystal may hop as small polarons, which are left out.", "Coordinates of k are in the reciprocal axes of the conventional cell.", "The remaining notes are on the crystal's structure and ground state.", "In our tests on oxides, the gap in r²SCAN with a U missed measured ones by 0.5 eV on average, and was about as often too wide as too narrow.", "r²SCAN+U can choose the wrong magnetic order, or give one to a crystal that really has none."], "caution": "Some of these results are doubtful; see the notes after them.", "structure": {"cell": {"a": 7.578, "b": 6.102, "c": 10.535, "beta": 99.17}, "sites": [["Zn", "2e", 0.3771, 0.25, 0.8732], ["Mn", "2a", 0, 0, 0], ["Mn", "2e", 0.3585, 0.25, 0.204], ["Mn", "2e", 0.7688, 0.25, 0.4509], ["P", "2e", 0.2068, 0.25, 0.4739], ["P", "2e", 0.6892, 0.25, 0.1324], ["P", "2e", 0.7229, 0.25, 0.7688], ["O", "2e", 0.0159, 0.25, 0.4061], ["O", "2e", 0.1166, 0.25, 0.0838], ["O", "2e", 0.337, 0.25, 0.3751], ["O", "2e", 0.4956, 0.25, 0.0527], ["O", "2e", 0.6513, 0.25, 0.269], ["O", "2e", 0.7699, 0.25, 0.6361], ["O", "2e", 0.894, 0.25, 0.8708], ["O", "4f", 0.2199, 0.5336, 0.8972], ["O", "4f", 0.2548, 0.0533, 0.5643], ["O", "4f", 0.3996, 0.5598, 0.201]], "relaxed_in": "r²SCAN+U (U = 1.7 eV on Mn)", "starting_structure": "a calculated one from the Materials Project"}, "values": {"electron_mass_mₑ": 1.3, "electron_masses_by_direction_mₑ": {"along b": 0.45, "at 12° from c": 44, "at 12° from the normal to the bc plane": "over 50"}, "electron_density_of_states_mass_mₑ": 2.6, "effective_density_of_conduction_states_at_300_K_per_cm3": 1e+20, "conduction_bottom_at": "zone-boundary point k = (0.5, 0, 0)", "distance_to_the_next_conduction_band_of_its_spin_eV": 0.13, "distance_to_the_conduction_bottom_of_the_other_spin_eV": 0.37, "hole_mass_mₑ": 2.8, "hole_masses_by_direction_mₑ": {"along b": 1.3, "at 2° from the normal to the bc plane": 4.4, "at 2° from c": 20}, "hole_density_of_states_mass_mₑ": 3.4, "effective_density_of_valence_states_at_300_K_per_cm3": 1.6e+20, "valence_top_at": "near k = (0.01, 0.35, 0.49)", "distance_to_the_next_valence_band_of_its_spin_eV": 0.0, "distance_to_the_valence_top_of_the_other_spin_eV": 0.51}, "ground_state": {"method": "r²SCAN+U", "program": "dft", "energy_above_hull_meV_per_atom": 61, "magnetic_order": "ferrimagnetic", "kind_of_order_is_decided_in_this_method": false}, "notes_on_the_results": {"notes": ["Electrons, whose edge lies at the zone-boundary point k = (0.5, 0, 0): 0.45 mₑ along b, 44.0 at 12° from c and 88 at 12° from the normal to the bc plane, with a harmonic mean of 1.32. Their density-of-states mass, that of one band with both spins which would hold as many carriers as all their valleys do, is 2.59 mₑ. At the edge's own wavevector, the next band of its spin lies 0.21 eV higher. Among the states within 0.1 eV of the edge, that vertical distance falls to about 0.13 eV. The other spin's edge lies about 0.37 eV higher.", "The gap of these bands, 0.88 eV, is well under HSE06's, 2.44, but HSE06 can overstate the gaps of such compounds, so either may be the nearer.", "The remaining notes are on the crystal's structure and ground state.", "The magnetic order is undecided, since the lowest states are too close to rank with confidence."]}, "run_times": {"this_property": ["r²SCAN+U single point with band energies, 9 runs (40 atoms, 96 k-points, spin-polarised): from 49 s (bands at 1 k-point) to 3.1 min (bands at 205 k-points) on 16 vCPUs (AMD EPYC), summing to 19 min.", "BoltzTraP2, band interpolation and Boltzmann transport (40 atoms, 7 bands, 731 irreducible k-points): 21 s on 4 vCPUs (AMD EPYC).", "Together these used 5.1 vCPU-hours."]}}